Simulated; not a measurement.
{"formula": "InGa2As3", "space_group": "Cc", "property": "surface energy and band edges", "of": {"face": "(0 0 1)", "terminations": ["half a plane of As, with InGa2 at 2.46 Å beneath it as cut", "half a plane of As, with As at 0.14 Å beneath it as cut"]}, "method": {"name": "r²SCAN+rVV10 on a slab", "program": "dft"}, "notes": ["The cut leaves half of one plane on each side, and a face that ends in a whole plane can have very different values.", "The cut breaks 6.9 Ga–As (2.45 to 2.47 Å) and 4.6 In–As (2.60 to 2.62 Å) bonds per nm², for the two new faces together.", "The slab's two sides differ, so its energy and stress are their means, and any pair of numbers is in the order of the terminations.", "The slab is bare and stoichiometric. A learned potential (PET-OMat) chose its cut."], "caution": "Some of these results are doubtful; see the notes after them.", "structure": {"cell": {"a": 7.085, "b": 12.295, "c": 7.073, "beta": 109.27}, "sites": [["In", "4a", 0, 0.086, 0], ["Ga", "4a", 0.0003, 0.417, -0.0001], ["Ga", "4a", 0.4992, 0.246, -0.0006], ["As", "4a", 0.364, 0.4071, 0.1102], ["As", "4a", 0.3675, 0.2399, 0.6302], ["As", "4a", 0.3918, 0.0817, 0.1321]], "relaxed_in": "r²SCAN+rVV10", "starting_structure": "a calculated one from the Alexandria database", "slab": {"atoms": 72, "thickness_A": 20.0, "surface_cell": {"a": 7.1, "b": 12.28, "gamma": 89.9}}}, "values": {"mean_surface_energy_J_per_m2": null, "ionisation_energy_eV": null, "electron_affinity_eV": null}, "ground_state": {"method": "r²SCAN+rVV10", "program": "dft", "energy_above_hull_meV_per_atom": 11, "magnetic_order": "none"}, "notes_on_the_results": {"notes": ["As cut, the slab has an electric field inside, from a polar cut or from charge that passes between its sides, and it wasn't relaxed. Another termination of this face needn't have one. Such a field tilts a slab's levels, and makes its energy depend on its thickness. So its figures are unreliable, and none is given as a value.", "The remaining notes are on the crystal's structure and ground state.", "At its size, the gap in r²SCAN+rVV10 is typically 20 to 40% too narrow, by our tests, and can be under half the real one."], "on_the_method": {"known_error": "None applies, since it gives no value."}}, "run_times": {"this_property": ["The learned potential PET-OMat, first guess at the structure, which DFT may not use (12 atoms): 11 s on 4 vCPUs (AMD EPYC).", "The learned potential PET-OMat, screening and relaxations of candidate slabs, 5 runs (at most 128 atoms): from 69 s (1 face) to 4.3 min (14 faces) on 16 vCPUs, summing to 11 min.", "r²SCAN+rVV10 relaxation in a fixed cell (24 atoms, 16 k-points, cell with vacuum, 4 steps): 2.0 min on 4 vCPUs (Intel Xeon 6975P-C).", "r²SCAN+rVV10 single point, 3 runs: from 17 s (12 atoms, 96 k-points) to 1.8 min (24 atoms, 16 k-points, cell with vacuum) on 4 vCPUs, summing to 3.0 min.", "r²SCAN+rVV10 relaxation in a fixed cell, 3 runs (cell with vacuum): from 44 s (60 atoms, 4 k-points, 4 steps) to 2.5 min (96 atoms, 4 k-points, 4 steps) on 16 vCPUs (AMD EPYC), summing to 4.1 min.", "r²SCAN+rVV10 single point, 25 runs: from 15 s (12 atoms, 112 k-points) to 5.2 min (72 atoms, 40 k-points, cell with vacuum) on 16 vCPUs (AMD EPYC), summing to 42 min.", "r²SCAN+rVV10 single point, 3 runs: from 21 s to 32 s (both of those: 12 atoms, 96 k-points) on 4 vCPUs (AMD EPYC), summing to 84 s.", "r²SCAN+rVV10 single point with band energies, 2 runs (cell with vacuum): 54 s (36 atoms, 16 k-points, bands at 20 k-points) and 4.8 min (96 atoms, 9 k-points, bands at 12 k-points) on 16 vCPUs (AMD EPYC).", "r²SCAN+rVV10 single point with band energies (12 atoms, 4×4×4 k-mesh, bands at 1 k-point): 19 s on 4 vCPUs (AMD EPYC).", "HSE06 single point with band energies (12 atoms, 4×4×4 k-mesh, bands at 2 k-points): 58 s on 16 vCPUs (AMD EPYC).", "HSE06 single point, 2 runs (cell with vacuum): 72 s (24 atoms, 9 k-points) and 4.8 min (60 atoms, 4 k-points) on 16 vCPUs (AMD EPYC).", "Together these used 19 vCPU-hours.", "These runs were for 8 cuts of its faces together."]}}